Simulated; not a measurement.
{"formula": "Sr2Pt3AgSb4", "space_group": "P-4m2", "property": "relaxed structure and formation energy", "method": {"name": "r²SCAN", "program": "our DFT code", "known_error": "On compounds other than oxides and halides in our tests, it missed measured formation enthalpies by 0.06 eV per atom and volumes by 1.6% on average. Its competing phases and elements may have used any of our builds. Put on one zero, their energies agreed within 0.13 meV per atom in nine of ten, but about one magnetic run in fifty ended in another state."}, "notes": ["A learned potential took the relaxation's first steps, and DFT finished it. No distortion of lower symmetry was looked for, except any that an order of spins or orbitals brings, so the crystal may be unstable against one.", "The values with spin–orbit coupling rest on a further run, with no atom moved. All the others leave it out. In our tests on six compounds, our DFT code and VASP differed by 0.01 eV per atom on average in the coupling's effect on the formation energy.", "The hull is built from a list of measured and predicted phases of these elements, in the same method. Most of those were relaxed by a learned potential and then loosely by DFT, which in a few left the potential's cell as it was.", "In our tests the cohesive energies of 22 transition metals missed by 0.4 eV per atom on average, and a compound carries its elements' errors in proportion.", "The states at the Fermi level are averaged over about 0.1 eV.", "A label such as Pt1 counts that element's sites, in the structure's order.", "The formation energy is relative to fcc Sr (ferromagnetic in r²SCAN, unlike the real metal; the moments lower that metal by about 8 meV per Sr atom), fcc Pt, fcc Ag and rhombohedral Sb.", "Our list of phases has no other structure of this formula, so none was compared."], "values": {"formation_energy_eV_per_atom": -0.78, "energy_above_hull_meV_per_atom": 34, "cohesive_energy_eV_per_atom": 4.15, "band_gap_eV": 0.0, "states_at_fermi_level_per_eV_per_atom": 0.33, "unenhanced_sommerfeld_coefficient_mJ_per_K2_per_mol_of_atoms": 0.77, "density_g_per_cm3": 9.42, "volume_Å3_per_atom": 23.9, "magnetic_order": "none", "formation_energy_with_spin_orbit_eV_per_atom": -0.759, "band_gap_with_spin_orbit_eV": 0.0, "states_at_fermi_level_with_spin_orbit_per_eV_per_atom": 0.32, "dimensions_of_bonding": 3, "is_polar": false, "nearest_neighbours_Å": {"Pt–Sb": 2.64, "Ag–Sb": 2.77, "Sr–Sb": 3.52}, "neighbours": {"Sr": "8 Sb (4 at 3.52 and 4 at 3.64 Å), 6 Pt (2 at 3.54 and 4 at 3.63 Å) and 2 Ag at 3.54 Å [1 more Sb at 4.12 Å]", "Pt1": "4 Sb at 2.77 Å, 4 Ag at 3.32 Å and 4 Sr at 3.54 Å", "Pt2": "5 Sb (1 at 2.64 and 4 at 2.69 Å) and 4 Sr at 3.63 Å", "Ag": "4 Sb at 2.77 Å, 4 Pt at 3.32 Å and 4 Sr at 3.54 Å", "Sb1 and Sb2": "4 Pt at 2.69 Å, 4 Sb at 3.32 Å and 4 Sr at 3.64 Å", "Sb3": "3 Pt (1 at 2.64 and 2 at 2.77 Å), 2 Ag at 2.77 Å and 4 Sr at 3.52 Å [1 more Sr at 4.12 Å]"}, "lowest_mixture_of_other_formulas": [{"formula": "SrPt4Sb6", "space_group": "C2/c", "share_of_atoms": 0.44, "formation_energy_eV_per_atom": -0.691, "structure_is_by_analogy": true}, {"formula": "SrPtSb", "space_group": "I4_1md", "share_of_atoms": 0.42, "formation_energy_eV_per_atom": -1.09, "structure_is_from": "Alexandria"}, {"formula": "Ag", "share_of_atoms": 0.08}, {"formula": "SrAgSb", "space_group": "P6_3/mmc", "share_of_atoms": 0.06, "formation_energy_eV_per_atom": -0.879, "structure_is_by_analogy": true}], "energy_above_that_mixture_meV_per_atom": 34}, "structure": {"cell": {"a": 4.691, "c": 10.862}, "sites": [["Sr", "2g", 0, 0.5, 0.2438], ["Pt", "1a", 0, 0, 0], ["Pt", "2g", 0, 0.5, 0.621], ["Ag", "1b", 0.5, 0.5, 0], ["Sb", "1c", 0.5, 0.5, 0.5], ["Sb", "1d", 0, 0, 0.5], ["Sb", "2g", 0, 0.5, 0.8641]], "relaxed_in": "r²SCAN", "before_relaxation": {"source": "a calculated one from the Alexandria database", "space_group": "P-4m2", "cell": {"a": 4.725, "c": 10.943}, "sites": [["Sr", "2g", 0, 0.5, 0.2424], ["Pt", "1a", 0, 0, 0], ["Pt", "2g", 0, 0.5, 0.6231], ["Ag", "1b", 0.5, 0.5, 0], ["Sb", "1c", 0.5, 0.5, 0.5], ["Sb", "1d", 0, 0, 0.5], ["Sb", "2g", 0, 0.5, 0.8648]]}}, "notes_on_the_results": {"notes": ["No lower state came from starting with parallel spins."]}, "run_times": {"relaxation_and_ground_state": ["The learned potential PET-MAD, first guess at the structure, which DFT may not use (10 atoms): 11 s on 4 vCPUs (Intel Xeon).", "Our DFT code, r²SCAN single point, 5 runs (10 atoms): from 13 s (75 k-points, spin-polarised) to 30 s (384 k-points) on 4 vCPUs (AMD EPYC), summing to 1.7 min.", "Our DFT code, r²SCAN relaxation (10 atoms, 192 k-points, 4 steps): 10 s on 16 vCPUs (AMD EPYC).", "Our DFT code, r²SCAN single point with band energies (10 atoms, 196 k-points, bands at 111 k-points): 10 s on 16 vCPUs (AMD EPYC).", "Our DFT code, r²SCAN single point with density of states (10 atoms, 72 k-points, 576-point k-mesh for the density of states): 30 s on 4 vCPUs (AMD EPYC).", "Our DFT code, r²SCAN+SOC single point with density of states (10 atoms, 72 k-points, 576-point k-mesh for the density of states): 33 s on 16 vCPUs (AMD EPYC).", "Together these used 24 vCPU-minutes."]}}